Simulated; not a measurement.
{"formula": "KIO3", "space_group": "R3", "property": "electric field gradients and quadrupole couplings", "method": {"name": "r²SCAN", "program": "dft", "known_error": "In our tests on 74 crystals, 83 quadrupole couplings of various elements lay typically 10% from the measured ones, and within 25% four times in five, though small ones can be far off."}, "notes": ["The gradients are for atoms at rest. Vzz is the tensor's principal value of largest size. A coupling is the size of eQVzz/h, for the isotope's tabulated quadrupole moment Q (Stone, IAEA, INDC(NDS)-0833, 2021). A site's number counts its element's sites in the structure's order.", "Spin–orbit coupling is left out, which can move the gradients at and beside I. In our tests it moved some heavy elements' by next to nothing, and Bi's in Bi₂Se₃ by over half.", "The remaining notes are on the crystal's structure and ground state.", "The gap in r²SCAN is typically 20 to 30% too narrow, by our tests.", "With spin–orbit coupling a gap in r²SCAN is usually too narrow, so it needn't be nearer the real one than the gap without."], "structure": {"cell": {"a": 12.571, "c": 7.798}, "sites": [["K", "3a", 0, 0, 0], ["K", "9b", 0.0098, 0.5204, 0.0014], ["I", "3a", 0, 0, 0.5081], ["I", "9b", 0.157, 0.334, 0.8366], ["O", "9b", 0.0364, 0.8944, 0.6172], ["O", "9b", 0.0484, 0.7749, 0.9861], ["O", "9b", 0.0839, 0.4157, 0.5743], ["O", "9b", 0.1844, 0.0585, 0.2701]], "relaxed_in": "r²SCAN", "starting_structure": "a calculated one from the Materials Project"}, "values": {"sites": {"K1": {"Vzz_1e21_V_per_m2": 0.053, "asymmetry": 0.0, "isotope": "39K", "quadrupole_coupling_size_MHz": 0.077, "highest_NQR_line_MHz": 0.039}, "K2": {"Vzz_1e21_V_per_m2": 1.91, "asymmetry": 0.42, "isotope": "39K", "quadrupole_coupling_size_MHz": 2.79, "highest_NQR_line_MHz": 1.43}, "I1": {"Vzz_1e21_V_per_m2": -52.9, "asymmetry": 0.0, "Vzz_axis": "along c", "isotope": "127I", "quadrupole_coupling_size_MHz": 880, "highest_NQR_line_MHz": 264}, "I2": {"Vzz_1e21_V_per_m2": -53.4, "asymmetry": 0.02, "Vzz_axis": "at 61° to its shortest bond (to O)", "isotope": "127I", "quadrupole_coupling_size_MHz": 888, "highest_NQR_line_MHz": 266}, "O1": {"Vzz_1e21_V_per_m2": 13.9, "asymmetry": 0.05, "isotope": "17O", "quadrupole_coupling_size_MHz": 8.62, "highest_NQR_line_MHz": 2.59}, "O2": {"Vzz_1e21_V_per_m2": 13.7, "asymmetry": 0.09, "isotope": "17O", "quadrupole_coupling_size_MHz": 8.51, "highest_NQR_line_MHz": 2.55}, "O3": {"Vzz_1e21_V_per_m2": 14.3, "asymmetry": 0.06, "isotope": "17O", "quadrupole_coupling_size_MHz": 8.82, "highest_NQR_line_MHz": 2.65}, "O4": {"Vzz_1e21_V_per_m2": 14.1, "asymmetry": 0.08, "isotope": "17O", "quadrupole_coupling_size_MHz": 8.71, "highest_NQR_line_MHz": 2.61}}}, "ground_state": {"method": "r²SCAN", "program": "dft", "energy_above_hull_meV_per_atom": 0, "magnetic_order": "none"}, "notes_on_the_results": {"notes": ["By Löwdin's projections, I1's p orbital along the axis of Vzz holds 1.17 electrons, and the two across it 0.85 each on average; I2's p orbital along the axis of Vzz holds 1.17 electrons, and the two across it 0.85 each on average. These counts move charge from anions to cations, so they compare only between sites with like neighbours, and to about 0.03 electron. In our tests such counts followed large changes of a gradient, but not always those of about 10%."]}, "run_times": {"this_property": ["r²SCAN single point with electric field gradients (20 atoms, 5×5×5 k-mesh): 18 s on 16 vCPUs (AMD EPYC).", "r²SCAN single point (20 atoms, 5×5×5 k-mesh): 13 s on 16 vCPUs (AMD EPYC).", "Together these used 8.3 vCPU-minutes."]}}